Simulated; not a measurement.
{"formula": "FeU3(PO4)6", "space_group": "R3", "property": "relaxed structure and formation energy", "method": {"name": "r²SCAN+U (U = 2.5 eV on Fe and 1 eV on uranium)", "program": "dft", "known_error": "On oxides and halides of Ce and uranium in our tests, it missed measured formation enthalpies by 0.04 eV per atom on average."}, "notes": ["A learned potential took the relaxation's first steps, and DFT finished it. No distortion of lower symmetry was looked for, except any that an order of spins or orbitals brings, so the crystal may be unstable against one.", "The values with spin–orbit coupling rest on a further run, with no atom moved and the spins started along c. All the others leave it out.", "The hull is built from a list of measured and predicted phases of these elements, in the same method. Most of those were relaxed by a learned potential and then loosely by DFT, which in a few left the potential's cell as it was.", "The energies of the metals with a U, and of O₂, F₂ and Cl₂, each have a shift that is fitted to measured formation enthalpies.", "A label such as U1 counts that element's sites, in the structure's order.", "Our list of phases has no other structure of this formula, so none was compared.", "The moments on uranium are the spins alone, without the orbital moment, which opposes the spin and is usually as large or larger. The real moments on uranium, and their order, may be quite different, or they may vanish.", "Uranium has no stable isotope, so this crystal is radioactive.", "The formation energy isn't corrected for spin–orbit coupling.", "In our tests on oxides, the gap in r²SCAN with a U missed measured ones by 0.5 eV on average, and was about as often too wide as too narrow.", "With spin–orbit coupling a gap in r²SCAN+U is usually too narrow, so it needn't be nearer the real one than the gap without.", "r²SCAN+U can choose the wrong magnetic order, or give one to a crystal that really has none."], "caution": "Some of these results are doubtful; see the notes after them.", "values": {"formation_energy_eV_per_atom": -2.774, "energy_above_hull_meV_per_atom": 0, "band_gap_eV": 2.64, "gap_is_direct": true, "least_direct_gap_eV": 2.64, "density_g_per_cm3": 4.07, "volume_Å3_per_atom": 16.07, "magnetic_order": "ferromagnetic", "kind_of_order_is_decided_in_this_method": true, "net_moment_μB_per_formula_unit": 8.0, "band_gap_with_spin_orbit_eV": 2.32, "dimensions_of_bonding": 3, "is_polar": true, "nearest_neighbours_Å": {"P–O": 1.49, "Fe–O": 1.99, "U–O": 2.13}, "neighbours": {"Fe": "6 O (3 at 1.99 and 3 at 2.01 Å) [FeO₆ octahedron]", "U1, U2 and U3": "6 O at 2.13 to 2.15 Å [UO₆ octahedron, angles 86 to 95°]", "P1 and P2": "4 O at 1.49 to 1.56 Å", "O1, O2, O4, O5, O6 and O7": "1 P at 1.55 to 1.56 Å and 1 U at 2.13 to 2.15 Å", "O3 and O8": "1 P at 1.49 Å and 1 Fe at 1.99 to 2.01 Å (P–O–Fe 152°)"}, "lowest_mixture_of_other_formulas": [{"formula": "UO(PO4)", "space_group": "C2/c", "share_of_atoms": 0.618, "formation_energy_eV_per_atom": -3.037, "structure_is_by_analogy": true}, {"formula": "FeP3O9", "space_group": "Cc", "share_of_atoms": 0.382, "formation_energy_eV_per_atom": -2.302, "structure_is_from": "the Materials Project"}], "energy_above_that_mixture_meV_per_atom": -18}, "structure": {"cell": {"a": 9.007, "c": 23.325}, "sites": [["Fe", "3a", 0, 0, 0.0017], ["U", "3a", 0, 0, 0.2147], ["U", "3a", 0, 0, 0.5009], ["U", "3a", 0, 0, 0.7126], ["P", "9b", 0.0097, 0.2794, 0.1022], ["P", "9b", 0.0202, 0.7171, 0.608], ["O", "9b", 0.0043, 0.8018, 0.2649], ["O", "9b", 0.0402, 0.2199, 0.7612], ["O", "9b", 0.0476, 0.2007, 0.0519], ["O", "9b", 0.0376, 0.826, 0.5539], ["O", "9b", 0.1595, 0.6971, 0.325], ["O", "9b", 0.1552, 0.4718, 0.8254], ["O", "9b", 0.1608, 0.4623, 0.1129], ["O", "9b", 0.1829, 0.7162, 0.6189]], "relaxed_in": "r²SCAN+U (U = 2.5 eV on Fe and 1 eV on uranium)", "before_relaxation": {"source": "a guess, made by putting other elements into another crystal's structure, and relaxing or resizing it with learned potentials", "space_group": "R3", "cell": {"a": 9.065, "c": 22.992}, "sites": [["Fe", "3a", 0, 0, 0], ["U", "3a", 0, 0, 0.2156], ["U", "3a", 0, 0, 0.4995], ["U", "3a", 0, 0, 0.7142], ["P", "9b", 0.0086, 0.2776, 0.1022], ["P", "9b", 0.0205, 0.7188, 0.6077], ["O", "9b", 0.0157, 0.8056, 0.264], ["O", "9b", 0.0325, 0.2181, 0.7621], ["O", "9b", 0.0375, 0.1949, 0.0508], ["O", "9b", 0.0432, 0.8322, 0.5539], ["O", "9b", 0.1553, 0.689, 0.3262], ["O", "9b", 0.1593, 0.4713, 0.8256], ["O", "9b", 0.1656, 0.4547, 0.1129], ["O", "9b", 0.1766, 0.7067, 0.6176]]}}, "notes_on_the_results": {"notes": ["Through its 6 O, Fe shares corners with 6 P. Through its 6 O, each U shares corners with 6 P. Through its 4 O, each P shares corners with 1 Fe and 3 U.", "The formation energy is relative to Fe's fitted energy, uranium's fitted energy, black P (measured enthalpies usually start from red P or else from white P, which lies higher) and O₂'s fitted energy.", "The relaxed crystal is itself among the listed phases, one built by analogy with a form of FeNb₃P₆O₂₄.", "Occupations of the d and f shells' natural orbitals, out of 1 for each spin, with U = 2.5 eV on Fe and 1 eV on uranium: Fe, majority 0.99 × 5 and minority 0.19 × 2, 0.09 × 3; U1, majority 0.99, 0.19 × 2, 0.18, 0.09 × 3 and minority 0.15 × 2, 0.14, 0.09, 0.08 × 2, 0.00; U2, majority 0.99, 0.19 × 3, 0.09, 0.08 × 2 and minority 0.15 × 2, 0.14, 0.09, 0.08 × 2, 0.00; U3, majority 0.99, 0.19, 0.18 × 2, 0.09, 0.08 × 2 and minority 0.15, 0.14 × 2, 0.09, 0.08 × 2, 0.00. These 5f orbitals are found without spin–orbit coupling, which would mix them, so the real states are combinations of them.", "The electrons with a U may settle in several states, and this is the lowest that a search found in this cell.", "The band gap is direct, at a point near k = (0.27, 0.24, 1.48). Both edges of the gap belong to the majority spin. The valence bands are as high at Γ, to within 0.01 eV. Here k is in the reciprocal axes of the conventional cell."]}, "run_times": {"relaxation_and_ground_state": ["The learned potential PET-OMat, first guess at the structure, which DFT may not use (34 atoms): 16 s on 4 vCPUs (Intel Xeon).", "r²SCAN+U single point, 7 runs (34 atoms): from 42 s (2×2×2 k-mesh, spin-polarised, light settings) to 3.3 min (16 k-points, light settings) on 4 vCPUs (Intel Xeon), summing to 12 min.", "r²SCAN+U single point, 12 runs (spin-polarised): from 40 s (68 atoms, 16 k-points, light settings) to 9.4 min (68 atoms, 32 k-points) on 16 vCPUs, summing to 23 min.", "r²SCAN+U single point, 3 runs (136 atoms, 16 k-points, spin-polarised): from 6.4 min (light settings) to 15 min on 32 vCPUs (Intel Xeon), summing to 29 min.", "r²SCAN+U search for the lowest filling of the orbitals, 2 runs (34 atoms, 9 k-points, spin-polarised, light settings): 64 s to 10 min each on 4 vCPUs (Intel Xeon).", "r²SCAN+U relaxation (34 atoms, 16 k-points, spin-polarised, 13 steps): 4.2 min on 16 vCPUs (Intel Xeon).", "r²SCAN+U single point with band energies, 4 runs (34 atoms, spin-polarised): from 55 s (16 k-points, bands at 13 k-points) to 3.0 min (4×4×4 k-mesh, bands at 35 k-points) on 16 vCPUs (Intel Xeon), summing to 7.8 min.", "r²SCAN+U+SOC single point with band energies (34 atoms, 16 k-points, bands at 13 k-points): 6.7 min on 16 vCPUs (Intel Xeon).", "r²SCAN+U+SOC single point with band energies (34 atoms, 16 k-points, with a search for the band edges over many further k-points): 44 min on 32 vCPUs (Intel Xeon).", "Together these used 52 vCPU-hours."]}}